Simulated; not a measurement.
{"formula": "NaLi2NpCl6", "space_group": "R3", "property": "magnetic ordering temperature, exchange couplings and magnons", "method": {"name": "r²SCAN+U (U = 1 eV on Np) fit to collinear orders' energies, with a classical Monte Carlo", "program": "The DFT code and UppASD 6.0.2", "known_error": "Our tests had too few crystals with such spins to give its error."}, "notes": ["These values belong to the calculated collinear order, which may well not be the real one, and another order would have others.", "The couplings are from the energies of collinear orders, with the relaxed crystal held. 10 runs were made, in cells of up to 40 atoms. The k-meshes have 12 to 25 points.", "The Curie–Weiss temperature is much rougher than an ordering temperature, and can have the wrong sign where couplings compete.", "With the same couplings, quantum spins S would have mean-field and Curie–Weiss temperatures (S + 1)/S times as large as these classical ones.", "With a U the couplings and magnons may still be too strong. Classical spins order too low, which can hide that in the temperature.", "The remaining notes are on the crystal's structure and ground state.", "The ground state's moments on neptunium are the spins alone, without the orbital moments that spin–orbit coupling brings. The real moments on neptunium, and their order, may be quite different, or they may vanish.", "r²SCAN+U can choose the wrong magnetic order, or give one to a crystal that really has none."], "caution": "Some of these results are doubtful; see the notes after them.", "structure": {"cell": {"a": 6.716, "c": 18.298}, "sites": [["Na", "3a", 0, 0, 0], ["Li", "3a", 0, 0, 0.2057], ["Li", "3a", 0, 0, 0.7029], ["Np", "3a", 0, 0, 0.5034], ["Cl", "9b", 0.0397, 0.3415, 0.7723], ["Cl", "9b", 0.0486, 0.7045, 0.2726]], "relaxed_in": "r²SCAN+U (U = 1 eV on Np)", "starting_structure": "a calculated one from the Alexandria database"}, "values": {"curie_temperature_K": null}, "ground_state": {"method": "r²SCAN+U", "program": "dft", "energy_above_hull_meV_per_atom": 46, "magnetic_order": "ferromagnetic", "kind_of_order_is_decided_in_this_method": false}, "notes_on_the_results": {"notes": ["Because of the f moments of Np, none of the figures below is given as a value.", "They are fitted to E = −Σ J e·e over pairs of unit vectors, so a positive J favours parallel spins. There are 2 couplings, out to 7.2 Å, which take in those of longer bonds. The fit misses the energies by 0.00 meV per spin, where those energies span 0.12 meV per spin. The spins are Np 4.0 μB, by the orders' net moments. Spin–orbit coupling is left out, and the functional describes the f moments of Np badly, so what follows may be far from the truth.", "The chief couplings in meV, each with the first atom's number of such neighbours: Np–Np +0.01 (6 at 6.72 Å), +0.02 (6 at 7.23 Å).", "All of one atom's couplings add up to: Np +0.18 meV.", "In the model this order is stable against every small turn, so no spiral, canting or other order lies lower.", "In a classical Monte Carlo (UppASD) it orders at 0.53 K, against 0.68 K in mean field. The Curie–Weiss temperature is +0.68 K for these classical spins.", "Magnons, by UppASD's linear spin-wave theory without anisotropy: their band is 0.12 meV wide, and the stiffness D of ħω = Dq² is 0.69 meV Å², the geometric mean of three principal values that run from 0.56 to 1.0. That is an exchange stiffness A of 0.00 pJ/m.", "The remaining notes are on the crystal's structure and ground state.", "The magnetic order is undecided, since the lowest states are too close to rank with confidence."]}, "run_times": {"this_property": ["r²SCAN+U single point, 8 runs (spin-polarised): from 34 s (20 atoms, 24 k-points) to 2.5 min (40 atoms, 12 k-points) on 16 vCPUs (Intel Xeon), summing to 8.9 min.", "r²SCAN+U single point, 2 runs (20 atoms, 25 k-points, spin-polarised): 54 to 80 s each on 4 vCPUs (Intel Xeon).", "UppASD, classical Heisenberg Monte Carlo temperature scan with the model's ground state and spin waves (1 spin and 6 couplings per cell, supercells of some thousands of spins): 18 s on 16 vCPUs (AMD EPYC).", "Together these used 2.6 vCPU-hours."]}}